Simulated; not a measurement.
{"formula": "NbNi4Al", "space_group": "C2/m", "property": "plasma frequency and Fermi velocity", "method": {"name": "r²SCAN", "program": "The DFT code and BoltzTraP2 26.3.1", "known_error": "In our tests on 28 metals, its plasma frequencies missed the measured ones by 13% in the median and were mostly too high, most of all in the magnets Fe and FeSn, at 1.7 and 2.6 times the measured."}, "notes": ["BoltzTraP2 interpolated the bands from 788 irreducible k-points. The sums over the Fermi surface are at 300 K, without spin–orbit coupling. The plasma frequency is Drude's, unscreened. All electrons are taken to have one mean free path λ, which isn't calculated. Correlations that make electrons heavier are left out."], "structure": {"cell": {"a": 4.292, "b": 7.941, "c": 4.3, "beta": 96.35}, "sites": [["Nb", "2a", 0, 0, 0], ["Ni", "4g", 0, 0.3351, 0], ["Ni", "4h", 0, 0.1682, 0.5], ["Al", "2d", 0, 0.5, 0.5]], "relaxed_in": "r²SCAN", "starting_structure": "a calculated one from the Alexandria database"}, "values": {"plasma_frequency_eV": 3.83, "rms_fermi_velocity_1e5_m_per_s": 2.94, "resistivity_times_mean_free_path_1e-16_ohm_m2": 10.7, "lowest_plasma_frequency_eV": 2.83, "highest_plasma_frequency_eV": 4.56, "resistivity_times_mean_free_path_along_best_axis_1e-16_ohm_m2": 7.67, "resistivity_times_mean_free_path_along_worst_axis_1e-16_ohm_m2": 21.4}, "ground_state": {"method": "r²SCAN", "program": "dft", "energy_above_hull_meV_per_atom": 84, "magnetic_order": "none"}, "notes_on_the_results": {"notes": ["The plasma frequency is 4.56 eV at 16° from [10−1], 3.92 at 16° from [101] and 2.83 along b, with a root mean square of 3.83. On their own k-mesh, these sums have 0.79 states per eV and atom at the Fermi level.", "The resistivity times λ is 7.67 × 10⁻¹⁶ Ω m² at 20° from [10−1], 9.65 at 20° from [101] and 21.4 along b, with a harmonic mean of 10.7."]}, "run_times": {"this_property": ["r²SCAN single point with band energies (6 atoms, 640 k-points, bands at 286 k-points): 44 s on 4 vCPUs (Intel Xeon).", "r²SCAN single point with band energies, 2 runs (6 atoms, 640 k-points): 7 s (bands at 788 k-points) and 8 s (bands at 320 k-points) on 16 vCPUs (AMD EPYC).", "BoltzTraP2, band interpolation and Boltzmann transport, 2 runs (6 atoms, 5 bands): 5 s (286 irreducible k-points) and 6 s (788 irreducible k-points) on 4 vCPUs (AMD EPYC).", "Together these used 7.7 vCPU-minutes."]}}